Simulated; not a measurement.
{"formula": "YMg3Pd", "space_group": "P2_1/m", "property": "electric field gradients and quadrupole couplings", "method": {"name": "r²SCAN", "program": "our DFT code", "known_error": "In our tests on 74 crystals, 83 quadrupole couplings of various elements lay typically 10% from the measured ones, and within 25% four times in five, though small ones can be far off."}, "notes": ["The gradients are for atoms at rest. Vzz is the tensor's principal value of largest size. A coupling is the size of eQVzz/h, for the isotope's tabulated quadrupole moment Q (Stone, IAEA, INDC(NDS)-0833, 2021). A site's number counts its element's sites in the structure's order.", "The gradient at Pd is what is left of large parts that cancel. In our repeats of gradients over 0.3 × 10²¹ V/m² that passed our other checks, our DFT code's and VASP's sizes differed by over a quarter at 3 of 36 sites of Pd and 12 of 55 of Pt."], "caution": "Some of these results are doubtful; see the notes after them.", "values": {"sites": {"Y": {"Vzz_1e21_V_per_m2": 4.79, "asymmetry": 0.43}, "Mg1": {"Vzz_1e21_V_per_m2": -1.3, "asymmetry": 0.32, "Vzz_axis": "towards a neighbouring Pd", "isotope": "25Mg", "quadrupole_coupling_size_MHz": 6.26, "highest_NQR_line_MHz": 1.84}, "Mg2": {"Vzz_1e21_V_per_m2": 0.63, "asymmetry": 0.98, "isotope": "25Mg", "quadrupole_coupling_size_MHz": 3.02, "highest_NQR_line_MHz": 0.8}, "Pd": {"Vzz_1e21_V_per_m2": 9.96, "asymmetry": 0.5, "isotope": "105Pd", "quadrupole_coupling_size_MHz": 159, "highest_NQR_line_MHz": 45.7}}}, "structure": {"cell": {"a": 5.44, "b": 5.817, "c": 7.417, "beta": 108.01}, "sites": [["Y", "2e", 0.1028, 0.25, 0.3932], ["Mg", "2e", 0.0272, 0.25, 0.8963], ["Mg", "4f", 0.4953, 0, 0.7962], ["Pd", "2e", 0.669, 0.25, 0.5356]], "relaxed_in": "r²SCAN", "starting_structure": "a calculated one from the Alexandria database"}, "ground_state": {"method": "r²SCAN", "program": "our DFT code", "energy_above_hull_meV_per_atom": 28, "magnetic_order": "none"}, "notes_on_the_results": {"notes": ["At Y and Pd, a coarser mesh of k-points may change the gradient by up to a quarter, or by 0.04 × 10²¹ V/m² where it is small.", "Where the asymmetry is near 1, Vzz's sign and axis say little."]}, "run_times": {"this_property": ["Our DFT code, r²SCAN single point with electric field gradients, 2 runs (10 atoms): 16 s (840 k-points) and 22 s (1,760 k-points) on 16 vCPUs (AMD EPYC)."]}}